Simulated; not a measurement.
{"formula": "SrSnO3", "space_group": "P2_1/m", "property": "elastic stiffness", "method": {"name": "r²SCAN, from the stresses under strains of about 1% with the atoms relaxed, at 0 K", "program": "dft", "known_error": "In our tests of r²SCAN on semiconductors and insulators without moments, the bulk modulus was typically 6% from the measured one (167 crystals), and the shear modulus 4%, mostly too high (57)."}, "notes": ["The constants are the independent ones, in Voigt's notation, with x along a and y in the plane of a and b.", "The first three moduli are a polycrystal's, as Hill's means of Reuss's and Voigt's bounds, and they give the sound speeds and the Debye temperature. The hydrostatic bulk modulus is a single crystal's, in the limit of zero pressure. The minimum conductivity is Cahill's estimate of what vibrations alone would carry in the same solid fully disordered, at high temperature, and isn't the crystal's.", "An elastically stable crystal can still have unstable vibrations.", "The values leave out spin–orbit coupling.", "The remaining notes are on the crystal's structure and ground state.", "The gap in r²SCAN is typically 20 to 30% too narrow, by our tests."], "caution": "Some of these results are doubtful; see the notes after them.", "values": {"bulk_modulus_GPa": 64.3, "shear_modulus_GPa": 35.8, "young_modulus_GPa": 90.5, "poisson_ratio": 0.27, "elastically_stable": true, "elastic_constants_GPa": {"C11": 125, "C12": 60.6, "C13": 50.1, "C22": 173, "C23": 46.9, "C33": 100, "C44": 38.4, "C55": 27.8, "C66": 59.3, "C15": 27.4, "C25": 8.6, "C35": 30.2, "C46": 1.2}, "density_g_per_cm3": 5.06, "hydrostatic_bulk_modulus_GPa": 49.4, "bulk_modulus_bounds_GPa": [49.4, 79.3], "shear_modulus_bounds_GPa": [30.3, 41.2], "universal_anisotropy_index": 2.4, "bulk_over_shear_modulus": 1.8, "young_moduli_along_x_y_z_GPa": [80.8, 131, 58.5], "linear_compressibilities_along_x_y_z_per_TPa": [7.15, 1.02, 12.1], "longitudinal_sound_speed_km_per_s": 4.7, "transverse_sound_speed_km_per_s": 2.66, "mean_sound_speed_km_per_s": 2.96, "debye_temperature_K": 344, "minimum_lattice_thermal_conductivity_W_per_m_K": 0.85}, "measured": ["Measured on SrSnO3 (orthorhombic, Pnma): density 6.56 g/cm³ (powder, X-ray density).", "Measured on SrSnO3 (perovskite, Pnma): density 6.434 g/cm³ (from unit-cell volume)."], "structure": {"cell": {"a": 6.241, "b": 4.105, "c": 6.82, "beta": 107.34}, "sites": [["Sr", "2e", 0.0071, 0.25, 0.2433], ["Sn", "2e", 0.4957, 0.25, 0.6865], ["O", "2e", 0.1807, 0.25, 0.6664], ["O", "2e", 0.4782, 0.25, 0.3768], ["O", "2e", 0.7948, 0.25, 0.8775]], "relaxed_in": "r²SCAN", "starting_structure": "a calculated one from the Open Quantum Materials Database"}, "ground_state": {"method": "r²SCAN", "program": "dft", "energy_above_hull_meV_per_atom": 153, "magnetic_order": "none"}, "notes_on_the_results": {"notes": ["The crystal is so anisotropic that its polycrystal's moduli are only a rough guide.", "The remaining notes are on the crystal's structure and ground state.", "The crystal lies 153 meV per atom above another structure of this formula, a measured one (COD 9014162) in space group Pnma."]}, "run_times": {"this_property": ["r²SCAN relaxation in a fixed cell for the elastic constants, 9 runs (10 atoms, 120 k-points): from 4 s (3 steps) to 16 s (5 steps) on 16 vCPUs, summing to 86 s."]}}